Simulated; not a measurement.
{"material": "amorphous Al₅₇B₂₉Si₁₄ oxynitride with 36% N", "family": "silicate glasses and oxynitrides", "design": {"base": "Al", "second": "B", "second_percent": 29, "third": "Si", "third_percent": 14, "fourth": null, "fourth_percent": 0, "nitrogen": 36}, "nominal_atomic_percent": {"Al": 24.46, "B": 12.44, "N": 20.55, "O": 36.54, "Si": 6.01}, "method": "The learned potential PET-MAD-S 1.6 cooled 6 melts of about 98 atoms (starting temperature 3600 to 4300 K) at 100 to 120 K/ps, with its pressure corrected to DFT's, to 45% of their starting temperature, and then to 300 K in a few ps. r²SCAN+rVV10 then relaxed each glass's atoms and volume at 0 K. Springs kept the hot anions from pairing. So fast a quench leaves more disorder than a real glass has, and the composition may really crystallise or unmix. VASP then calculated the cells in r²SCAN+rVV10 at one k-point, without spin. A cell counts as relaxed if no force is over 0.15 eV/Å. A learned potential proposes how the ions follow a strain or a field, and directions in which it slides are pinned. That can leave one cell's modulus a fifth too high. The moduli are Voigt's averages, an upper bound. Neighbours are counted within 1.32 times the cation's usual distance to its three nearest anions, and their means are over the cations. The mean bond length averages each kind of bond's median. The formation energy is from the elements' crystals and molecules, whose runs had their own cutoff and k-meshes, with no correction. The electrons' responses are plain r²SCAN's. The spectrum is of independent electrons on a finer mesh, with the empty bands raised by HSE06's shift. Tauc's line is fitted where α is 30,000 to 200,000 per cm, and no gap is given where it ends well below the cells' lowest transitions. The index is at 633 nm, from ε∞ in a finite field, with that spectrum's dispersion.", "check_against_measurements": {"summary": "Against measurements on dense films and bulk glasses of oxides and oxynitrides, this method's mean error, and its root-mean-square error in a change, were: density 1% low and 5% (45 cases); Young's modulus 18% low and 21% (29 cases); index 1% high and 3% (34 cases); dielectric constant κ 3% low and 37% (76 cases); Tauc gap 13% low and 23% (31 cases, and 1 with no value). Over amorphous materials of all sorts, they were 1% high and 2% for 50 bond lengths, and 1% high and 13% for 53 coordination numbers. No formation energy or thermal conductivity was compared.", "properties": {"density": {"bar": "met", "least_change_taken_as_resolved": "12%"}, "Young's modulus": {"bar": "missed, with an error in a change of 21% (23% among films), against a bar of 11% and 64% for predicting no change", "least_change_taken_as_resolved": "26%"}, "refractive index": {"bar": "missed, with an error in a change of 4.1% among films, against a bar of 3.5% and 19% for predicting no change", "least_change_taken_as_resolved": "7%"}, "dielectric constant κ": {"bar": "missed, with an error in a change of 37% (45% among films), against a bar of 15% and 90% for predicting no change", "least_change_taken_as_resolved": "45%"}, "Tauc gap": {"bar": "missed, with an error in a change of 23%, against a bar of 9% and 39% for predicting no change", "least_change_taken_as_resolved": "26%"}, "mean bond length": {"bar": "missed, with an error in a change of 2.7% among films, against a bar of 2% and 22% for predicting no change", "least_change_taken_as_resolved": "4%"}, "mean coordination number": {"bar": "missed, with an error in a change of 13% (15% among films), against a bar of 10% and 69% for predicting no change", "least_change_taken_as_resolved": "17%"}}}, "caution": "Some of these results are doubtful; see the notes after them.", "density_g_per_cm3": {"mean": 2.729, "standard_error": 0.022, "cells": 6}, "youngs_modulus_gpa": {"mean": 138.468, "standard_error": 6.934, "cells": 6}, "refractive_index": {"mean": 1.753, "standard_error": 0.003, "cells": 4}, "static_dielectric_constant": {"mean": 7.4, "standard_error": 0.166, "cells": 4}, "tauc_gap_ev": {"mean": 5.202, "standard_error": 0.202, "cells": 4}, "mean_coordination": {"mean": 3.874, "standard_error": 0.042, "cells": 6}, "mean_bond_length_angstrom": {"mean": 1.718, "standard_error": 0.003, "cells": 6}, "formation_energy_ev_per_atom": {"mean": -2.271, "standard_error": 0.007, "cells": 6}, "reuss_lower_bound_on_youngs_modulus_gpa": 119.29, "neighbours": {"Al": {"N": {"number": 1.576, "median_distance_angstrom": 1.875}, "O": {"number": 2.743, "median_distance_angstrom": 1.809}}, "B": {"N": {"number": 1.685, "median_distance_angstrom": 1.433}, "O": {"number": 1.247, "median_distance_angstrom": 1.406}}, "N": {"Al": {"number": 1.876, "median_distance_angstrom": 1.875}, "B": {"number": 1.017, "median_distance_angstrom": 1.433}, "Si": {"number": 0.455, "median_distance_angstrom": 1.714}}, "O": {"Al": {"number": 1.829, "median_distance_angstrom": 1.809}, "B": {"number": 0.421, "median_distance_angstrom": 1.406}, "Si": {"number": 0.412, "median_distance_angstrom": 1.635}}, "Si": {"N": {"number": 1.528, "median_distance_angstrom": 1.714}, "O": {"number": 2.472, "median_distance_angstrom": 1.635}}}, "spectrum": {"note": "Near and below the gap it includes the defect states that so fast a quench leaves.", "photon_energy_ev": [4.2, 4.7, 5.2, 5.7, 6.2, 6.7, 7.2, 7.7, 8.2], "epsilon_2": [0.001, 0.013, 0.05, 0.128, 0.315, 0.622, 1.031, 1.554, 1.934]}, "notes_on_the_results": {"known_limit": "Over the 6 cells of amorphous Al₅₇B₂₉Si₁₄ oxynitride with 36% N, 7 of the 73 B atoms have only two neighbours. The learned potential's fast quench often leaves such atoms, so boron's coordination here, and the properties that depend on it, needn't be a real glass's.", "remarks": ["HSE06's highest filled and lowest empty levels at Γ, which may be a defect's, lie 4.68, 4.10, 4.33, 4.86 eV apart in the cells. It puts the six levels on each side of the gap 0.95 eV further apart, on average, than r²SCAN does.", "Tauc's line is fitted to the cells' mean r²SCAN spectrum of independent electrons, raised by that much, where α is 30,000 to 200,000 cm⁻¹. α first reaches 10,000 cm⁻¹ at 5.45 eV and 100,000 cm⁻¹ at 6.70 eV.", "The cells' own indices are 1.757, 1.758, 1.744, 1.755, and those cells' mean density is 2.759 g/cm³."]}, "run_times": ["melt and quench on the learned potential PET-MAD-S 1.6 (with VASP's single points, to correct its pressure), 6 runs (98 to 100 atoms): 6,647 to 7,516 s each on 4 vCPUs (AMD EPYC).", "r²SCAN+rVV10 relaxation in VASP, 6 runs (98 to 100 atoms): 219 to 442 s each on 16 vCPUs (AMD EPYC, Intel Xeon).", "r²SCAN response to a field in VASP, 4 runs (98 to 100 atoms): 471 to 742 s each on 16 vCPUs (AMD EPYC, Intel Xeon).", "r²SCAN+rVV10 force constants in VASP, 4 runs (98 to 100 atoms): 489 to 690 s each on 16 vCPUs (AMD EPYC, Intel Xeon).", "r²SCAN+rVV10 elastic constants in VASP, 6 runs (98 to 100 atoms): 529 to 982 s each on 16 vCPUs (AMD EPYC, Intel Xeon).", "HSE06 levels in VASP, 4 runs (98 to 100 atoms): 57 to 116 s each on 16 vCPUs (AMD EPYC, Intel Xeon).", "r²SCAN optical spectrum in VASP, 4 runs (98 to 100 atoms): 391 to 574 s each on 16 vCPUs (AMD EPYC, Intel Xeon)."]}